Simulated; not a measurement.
{"layers_of": "O", "formula": "O", "series": "Only the coverage changes.", "face": "η₂-CuAl(001)", "about": "Part of a network of reactions for the thermal atomic layer deposition of CuAl on itself. The slab was cut from the crystal at rev-vdW-DF2's lattice (a = 12.064, b = 4.085, c = 6.914 Å), and is 11.3 Å thick, with its lowest 70% of atoms held and Al and Cu outermost. That cell is monoclinic, with β = 124.9°. In rev-vdW-DF2 it had the lowest surface energy of 43 endings of 6 low-index faces that aren't polar, each in its smallest cell, at chemical potentials midway between those of the film's equilibria with its two neighbouring solids. In rev-vdW-DF2's tests of this slab with Cl, CO and an adatom, a finer k-mesh than the energies' moved an energy of adsorption by up to 0.02 eV (1.6%), a wider cell (where the site was the same) by 0.01 eV (1.1%), and more held layers by 0.05 eV (3.6%), where the percentages are of those energies' mean size. The film is taken to be this form of the crystal, though it may grow in another, or be amorphous.", "method": "Plane-wave PAW DFT in our DFT code. rev-vdW-DF2 made the structures and vibrations, from starts that learned potentials proposed, and r²SCAN+rVV10, optB88-vdW and RPBE are single points on those structures. optB88-vdW is close kin to rev-vdW-DF2, so their agreement shows little. RPBE has no dispersion, so it binds large fragments too weakly, to the slab and to each other. A star marks what is adsorbed. Energies are electronic, with no zero-point energy unless they say so. PET-MAD ran with D3 dispersion. The slab is Al60Cu55, with its lowest 80 atoms held, in a cell of 1.23 nm² by 27.5 Å, with a dipole correction. Its k-mesh is 2×2 shifted for structures and 3×3 shifted for energies, which are extrapolated from a Gaussian smearing of 0.2 eV. Each energy had a search for lower electronic states. rev-vdW-DF2's also tested for a magnet, and the other methods have spin only where it found one. Each layer is the lowest that was found with every copy whole and touching the slab, and with no atom of the slab over about 1.8 Å from its site. It has to repeat with the cell, so an order that doesn't fit is missed. Copies may not come within bonding distance, of about 1.25 single bonds, except by metal, Si or B atoms, or as bare P. Nothing here tests a layer against breaking up, or against a compound of the film.", "known_errors": ["Against 9 binding energies of H, O and small molecules on Ru, Rh and Ir, derived from measurements, the mean absolute error was 0.33 eV (29% of the mean size) in rev-vdW-DF2, 0.49 (43%) in r²SCAN+rVV10, 0.33 (29%) in optB88-vdW and 0.29 (25%) in RPBE. In rev-vdW-DF2, all of them were too strong. RPBE's error is mostly that of NH₃ and two alkanes, which it binds too weakly or not at all. In rev-vdW-DF2, 7 differences between them of over 0.2 eV (0.61 on average) were 25% off, and 100% had the right sign. So rev-vdW-DF2 missed our pass mark (0.2 eV and 25%, with differences under 50% off and 85% right in sign). Trends between faces are barely tested. No measured case had a halogen, a precursor or a large ligand, or was on Mo or a compound.", "Against the 7 densest layers seen in vacuum on Ru and Rh, the mean absolute error was 0.10 of a layer (17% of the mean size) in rev-vdW-DF2, 0.14 (23%) in r²SCAN+rVV10, 0.10 (17%) in optB88-vdW and 0.08 (14%) in RPBE. Ours end where one more molecule binds by under 30 kT, partly at assumed temperatures, and Cl's and Br's were 56% and 31% too dense in rev-vdW-DF2, though slow sticking may limit the measured ones. Against 2 measured falls of binding with coverage on Ru, the mean absolute error was 0.18 eV (41% of the mean size) in rev-vdW-DF2, 0.15 (34%) in r²SCAN+rVV10, 0.18 (40%) in optB88-vdW and 0.07 (16%) in RPBE. So rev-vdW-DF2 met our pass mark (20% in the layers, and 0.2 eV and 50% in the falls). No measured case was of a large ligand, or on Mo or a compound.", "For 42 random fragments and faces, a search twice as long from another seed differed by 0.010 eV a copy on average over 216 counts (4% of their mean change with coverage), and 0.24 at worst, where no atom of the slab had moved by over 0.8 Å. Where one had, it was 0.037 eV a copy on average over 69 counts (11% of their mean change with coverage), and 0.23 at worst.", "In 54 random cases with no spin in the narrower cells, VASP's r²SCAN+rVV10 gave the changes in a copy's mean energy with coverage within 0.011 eV of this program's on average (2.4% of their mean size), and 0.05 eV at worst."], "search": "At each count the learned potential PET-MAD began 64 to 96 relaxations, of ordered and random arrangements and of changes to the lowest. Another learned potential also ranked the lowest, with short anneals. DFT relaxed up to 4 of each count, and a lower one may exist.", "reaction": "½ O2(g) → O*", "how_to_read": "A further copy's energy is the mean for those added since the row before. Structures have z from the clean slab's highest atom. Only the last listed copy vibrates, with everything else still, and it needn't be a typical one.", "clean_face_in_rev-vdW-DF2": {"sides_Å": [[11.86, 0.0], [-5.73, 10.39]], "repeats_of_its_smallest_cell": 5, "work_function_eV": 4.09, "highest_atoms_Å": "Cu -0.30 7.53 -1.24; Cu -3.82 9.61 -1.24; Cu 3.22 5.45 -1.24; Cu 6.74 3.37 -1.24; Cu 10.25 1.30 -1.24; Cu 7.70 0.99 -1.13; Cu 4.18 3.06 -1.13; Cu 5.49 9.30 -1.13; Cu -2.85 7.22 -1.13; Cu 0.66 5.14 -1.13; Al -1.62 9.31 -0.19; Al 0.59 1.00 -0.19; Al 1.90 7.24 -0.19; Al 5.42 5.16 -0.19; Al 8.94 3.08 -0.19; Cu 0.84 9.46 -0.05; Cu 3.05 1.15 -0.05; Cu 4.36 7.38 -0.05; Cu 7.88 5.30 -0.05; Cu -0.47 3.23 -0.05; Al 5.52 1.32 0.00; Al 2.00 3.39 0.00; Al 3.31 9.63 0.00; Al 6.83 7.55 0.00; Al -1.51 5.47 0.00"}, "layers": [{"copies": 1, "per_nm²": 0.8, "each_further_copy_eV": {"rev-vdW-DF2": -3.71, "r²SCAN+rVV10": -3.64, "optB88-vdW": -3.9, "RPBE": -3.3, "range": "0.60 eV, 16% of their mean size (0.26 eV without RPBE)", "signs": "agree"}, "in_rev-vdW-DF2": {"copies_by_their_bonds": {"O to 2 Al": 1}, "bonds_to_the_slab_Å": {"O–Al": "1.77"}, "mean_bader_charge_e": -1.62, "work_function_eV": 4.38, "largest_move_of_a_slab_atom_Å": 0.65, "the_last_copy's_wavenumbers_cm-1": "165 446 590", "structure_Å": "O 0.18 6.33 1.24"}}, {"copies": 3, "per_nm²": 2.4, "each_further_copy_eV": {"rev-vdW-DF2": -3.89, "r²SCAN+rVV10": -3.95, "optB88-vdW": -4.07, "RPBE": -3.45, "range": "0.62 eV, 16% of their mean size (0.18 eV without RPBE)", "signs": "agree"}, "mean_of_all_copies_eV": {"rev-vdW-DF2": -3.83, "r²SCAN+rVV10": -3.85, "optB88-vdW": -4.01, "RPBE": -3.4}, "in_rev-vdW-DF2": {"copies_by_their_bonds": {"O to 2 Al": 2, "O to 2 Al and 1 Cu": 1}, "bonds_to_the_slab_Å": {"O–Al": "1.75 to 1.79", "O–Cu": "2.13"}, "to_the_nearest_other_copy_Å": "3.06 to 3.08", "mean_bader_charge_e": -1.61, "work_function_eV": 4.65, "largest_move_of_a_slab_atom_Å": 0.79, "the_last_copy_is_bonded": "O to 2 Al", "the_last_copy's_wavenumbers_cm-1": "168 468 637", "structure_Å": "O 4.98 -0.05 0.82; O 7.14 2.08 1.31; O -1.58 7.43 1.34"}}, {"copies": 5, "per_nm²": 4.1, "mean_of_all_copies_eV": {"rev-vdW-DF2": -3.89, "r²SCAN+rVV10": -3.97, "optB88-vdW": -4.05, "RPBE": -3.43}, "in_rev-vdW-DF2": {"copies_by_their_bonds": {"O to 2 Al": 3, "O to 2 Al and 1 Cu": 1, "O to 3 Al": 1}, "bonds_to_the_slab_Å": {"O–Al": "1.74 to 1.93", "O–Cu": "2.14"}, "to_the_nearest_other_copy_Å": "3.03 to 4.28", "mean_bader_charge_e": -1.64, "work_function_eV": 4.59, "largest_move_of_a_slab_atom_Å": 0.95, "the_last_copy_is_bonded": "O to 2 Al", "the_last_copy's_wavenumbers_cm-1": "144 429 645", "structure_Å": "O -0.73 10.29 0.90; O 7.10 2.01 1.42; O -2.47 7.59 1.20; O 6.24 6.56 0.81; O 1.30 2.07 0.87"}}, {"copies": 8, "per_nm²": 6.5, "mean_of_all_copies_eV": {"rev-vdW-DF2": -3.95, "r²SCAN+rVV10": -4.01, "optB88-vdW": -4.13, "RPBE": -3.5}, "in_rev-vdW-DF2": {"copies_by_their_bonds": {"O to 2 Al": 5, "O to 2 Al and 1 Cu": 2, "O to 3 Al": 1}, "bonds_to_the_slab_Å": {"O–Al": "1.72 to 1.88", "O–Cu": "2.09 to 2.23"}, "to_the_nearest_other_copy_Å": "2.91 to 3.17", "mean_bader_charge_e": -1.64, "work_function_eV": 5.24, "largest_move_of_a_slab_atom_Å": 1.25, "the_last_copy_is_bonded": "O to 2 Al", "the_last_copy's_wavenumbers_cm-1": "135 358 745", "structure_Å": "O 7.89 1.38 1.32; O 5.65 3.21 1.57; O 2.12 8.82 0.93; O 0.50 6.38 1.36; O 10.47 -0.01 1.54; O 6.12 6.25 0.86; O -3.39 8.28 1.28; O 0.99 1.94 0.79"}}, {"copies": 10, "per_nm²": 8.1, "mean_of_all_copies_eV": {"rev-vdW-DF2": -4.0, "r²SCAN+rVV10": -4.07, "optB88-vdW": -4.19, "RPBE": -3.53}, "in_rev-vdW-DF2": {"copies_by_their_bonds": {"O to 2 Al and 1 Cu": 4, "O to 2 Al": 4, "O to 3 Al": 2}, "bonds_to_the_slab_Å": {"O–Al": "1.72 to 1.92", "O–Cu": "2.02 to 2.23"}, "to_the_nearest_other_copy_Å": "2.82 to 3.10", "mean_bader_charge_e": -1.64, "work_function_eV": 4.85, "largest_move_of_a_slab_atom_Å": 1.66, "the_last_copy_is_bonded": "O to 2 Al and 1 Cu", "the_last_copy's_wavenumbers_cm-1": "250 262 682", "structure_Å": "O 6.40 3.56 0.72; O 3.64 3.51 1.60; O -4.06 9.17 1.19; O 2.38 8.82 0.80; O 9.98 4.41 1.04; O -1.85 7.45 1.46; O 5.01 10.26 1.56; O 8.49 1.59 1.25; O 1.31 1.64 0.93; O 0.62 6.18 0.73"}}, {"copies": 13, "per_nm²": 10.6, "mean_of_all_copies_eV": {"rev-vdW-DF2": -3.87, "r²SCAN+rVV10": -3.96, "optB88-vdW": -4.04, "RPBE": -3.38}, "in_rev-vdW-DF2": {"copies_by_their_bonds": {"O to 2 Al and 1 Cu": 6, "O to 2 Al": 5, "O to 2 Al and 2 Cu": 1, "O to 3 Al": 1}, "bonds_to_the_slab_Å": {"O–Al": "1.71 to 1.97", "O–Cu": "1.98 to 2.17"}, "to_the_nearest_other_copy_Å": "2.63 to 3.14", "mean_bader_charge_e": -1.6, "work_function_eV": 4.87, "largest_move_of_a_slab_atom_Å": 1.37, "the_last_copy_is_bonded": "O to 2 Al and 1 Cu", "the_last_copy's_wavenumbers_cm-1": "251 332 648", "structure_Å": "O -3.38 10.10 0.60; O 3.18 4.49 0.77; O 6.30 9.04 1.64; O -2.08 4.30 0.96; O 5.08 -0.03 1.29; O 5.52 2.99 1.65; O 0.35 6.29 1.33; O 7.91 1.51 1.28; O -2.24 7.43 1.25; O 2.46 8.79 0.96; O 5.75 6.00 0.96; O 0.98 2.03 0.86; O -1.33 0.65 0.68"}}], "denser_layers": "With 15 copies DFT's relaxations left no such layer: one of the slab's atoms left its site (5 starts). So the last row is where the search ended, and a real layer may saturate before or after it.", "unevenness": "In rev-vdW-DF2 these counts lie above patches of a thinner and a denser layer: 3 (0.51 eV a cell), 5 (0.57 eV a cell), 8 (0.41 eV a cell). Either the copies gather into islands, or the denser layer rebuilds the face, or the cell or the search missed a lower arrangement.", "lower_structures": ["In rev-vdW-DF2, with 8 in the cell, a start in which one of the slab's atoms left its site ended 0.33 eV a cell lower, so that layer is at best metastable.", "In rev-vdW-DF2, with 13 in the cell, a start in which one of the slab's atoms left its site ended 2.22 eV a cell lower, so that layer is at best metastable."], "whether_the_methods_agree_on_further_copies": {"margin_eV": 0.05, "on_each_member's_sign": {"agree": 2, "disagree": 0}, "on_each_pair's_order": {"agree": 1, "disagree": 0}}, "doubts": ["Some of these results are doubtful; see the notes after them."], "notes_on_the_results": {"doubts": ["With 5, 8, 10, 13 in the cell, atoms of the slab move by up to 1.7 Å, which the listed structures don't show. So those energies include a lifting of atoms or a rebuilding of the face, which wasn't searched for itself. They can lie several eV a cell above the lowest, so no further copy's energy is listed between such a row and the next."]}, "run_times": ["a search for a fragment's layers with the learned potential PET-MAD (135 atoms): 4,687 s on 16 vCPUs (AMD EPYC).", "anneals by molecular dynamics, and relaxations with a learned potential, and not DFT, 8 runs (116 to 131 atoms): 108 to 151 s each on one shared H100.", "relaxations with a learned potential, and not DFT, 8 runs (116 to 131 atoms): 1 to 3 s each on one shared H100.", "rev-vdW-DF2 relaxation of a slab in our DFT code, 30 runs (115 to 131 atoms): 93 to 1,259 s each on 16 vCPUs (AMD EPYC, Intel Xeon).", "rev-vdW-DF2 single point on a slab in our DFT code, with a search for lower electronic states, 8 runs (115 to 128 atoms): 61 to 1,708 s each on 16 vCPUs (AMD EPYC, Intel Xeon).", "r²SCAN+rVV10 single point on a slab in our DFT code, with a search for lower electronic states, 7 runs (115 to 128 atoms): 171 to 841 s each on 16 vCPUs (AMD EPYC, Intel Xeon).", "optB88-vdW single point on a slab in our DFT code, with a search for lower electronic states, 7 runs (115 to 128 atoms): 54 to 266 s each on 16 vCPUs (AMD EPYC, Intel Xeon).", "RPBE single point on a slab in our DFT code, with a search for lower electronic states, 7 runs (115 to 128 atoms): 43 to 107 s each on 16 vCPUs (AMD EPYC, Intel Xeon).", "rev-vdW-DF2 force constants of an adsorbate by finite differences in our DFT code, 6 runs (116 to 128 atoms): 104 to 371 s each on 16 vCPUs (AMD EPYC, Intel Xeon)."]}